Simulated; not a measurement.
{"series": "Guests in Ta, on the host's site", "what_changes": "the guest", "about": "These values are gathered from the members' own records, and the series may have further members that aren't given here. A pair of members is compared in the methods that have both. The methods disagree on it if two put it in opposite orders, each by more than any stated margin, and it's otherwise too close to tell if one is within that margin. Signs are counted likewise. A percentage is null where the mean size is within the margin. Agreement between methods doesn't show that they're right.", "quantities": [{"quantity": "the solution energy from the guest's element, with the replaced atom going to its own pure element, in eV", "methods_and_checks": ["Calculated in the DFT code at 0 K, at r²SCAN's structures, which began from a learned potential's search. The other methods are single points. These solution energies haven't been checked against measurements."], "members": [{"member": "Li", "r²SCAN": 1.69, "PBEsol": 1.69, "RPBE": 1.52, "optB86b-vdW": 1.66}, {"member": "Be", "r²SCAN": 0.97, "PBEsol": 1.08, "RPBE": 0.96, "optB86b-vdW": 1.08}, {"member": "Na", "r²SCAN": 3.45, "PBEsol": 3.52, "RPBE": 3.36, "optB86b-vdW": 3.4}, {"member": "Al", "r²SCAN": -0.45, "PBEsol": -0.19, "RPBE": -0.31, "optB86b-vdW": -0.18}, {"member": "Si", "r²SCAN": -0.6, "PBEsol": -0.54, "RPBE": -0.44, "optB86b-vdW": -0.38}, {"member": "K", "note": "Its own record lists a doubt.", "r²SCAN": 6.32, "PBEsol": 6.18, "RPBE": 6.29, "optB86b-vdW": 5.98}, {"member": "Ca", "note": "Its own record lists a doubt.", "r²SCAN": 3.27, "PBEsol": 3.15, "RPBE": 3.15, "optB86b-vdW": 3.0}, {"member": "Sc", "r²SCAN": 0.9, "PBEsol": 0.88, "RPBE": 0.87, "optB86b-vdW": 0.83}, {"member": "Ti", "r²SCAN": 0.22, "PBEsol": 0.19, "RPBE": 0.2, "optB86b-vdW": 0.19}, {"member": "Cr", "r²SCAN": 0.65, "PBEsol": 0.45, "RPBE": 0.38, "optB86b-vdW": 0.42}, {"member": "Mn", "r²SCAN": 0.38, "PBEsol": 0.08, "RPBE": 0.04, "optB86b-vdW": 0.05}, {"member": "Fe", "r²SCAN": 0.41, "PBEsol": 0.06, "RPBE": 0.11, "optB86b-vdW": 0.07}, {"member": "Co", "r²SCAN": 0.1, "PBEsol": 0.04, "RPBE": 0.01, "optB86b-vdW": 0.04}, {"member": "Ni", "r²SCAN": 0.09, "PBEsol": 0.08, "RPBE": -0.01, "optB86b-vdW": 0.06}, {"member": "Cu", "r²SCAN": 0.67, "PBEsol": 0.72, "RPBE": 0.61, "optB86b-vdW": 0.71}, {"member": "Zn", "r²SCAN": 0.33, "PBEsol": 0.49, "RPBE": 0.41, "optB86b-vdW": 0.48}, {"member": "Ga", "r²SCAN": -0.39, "PBEsol": -0.19, "RPBE": -0.19, "optB86b-vdW": -0.13}, {"member": "Y", "note": "Its own record lists a doubt.", "r²SCAN": 2.07, "PBEsol": 1.93, "RPBE": 1.95, "optB86b-vdW": 1.86}, {"member": "Mo", "r²SCAN": -0.39, "PBEsol": -0.32, "RPBE": -0.34, "optB86b-vdW": -0.33}, {"member": "Ru", "r²SCAN": -1.27, "PBEsol": -1.05, "RPBE": -1.11, "optB86b-vdW": -1.07}, {"member": "Rh", "r²SCAN": -1.44, "PBEsol": -1.28, "RPBE": -1.31, "optB86b-vdW": -1.27}, {"member": "Pd", "r²SCAN": -0.78, "PBEsol": -0.76, "RPBE": -0.73, "optB86b-vdW": -0.72}, {"member": "Ag", "r²SCAN": 0.75, "PBEsol": 0.7, "RPBE": 0.76, "optB86b-vdW": 0.75}, {"member": "Cd", "r²SCAN": 0.66, "PBEsol": 0.78, "RPBE": 0.82, "optB86b-vdW": 0.82}, {"member": "Sb", "r²SCAN": -0.47, "PBEsol": -0.21, "RPBE": -0.14, "optB86b-vdW": -0.07}, {"member": "La", "r²SCAN": 2.39, "PBEsol": 2.2, "RPBE": 2.38, "optB86b-vdW": 2.25}, {"member": "Hf", "r²SCAN": 0.45, "PBEsol": 0.41, "RPBE": 0.44, "optB86b-vdW": 0.4}, {"member": "W", "r²SCAN": -0.2, "PBEsol": -0.17, "RPBE": -0.17, "optB86b-vdW": -0.17}, {"member": "Os", "r²SCAN": -1.46, "PBEsol": -1.19, "RPBE": -1.24, "optB86b-vdW": -1.21}, {"member": "Ir", "r²SCAN": -2.04, "PBEsol": -1.77, "RPBE": -1.8, "optB86b-vdW": -1.78}, {"member": "Bi", "r²SCAN": 0.61, "PBEsol": 0.84, "RPBE": 0.9, "optB86b-vdW": 0.94}], "agreement": {"margin": 0.05, "PBEsol against r²SCAN": {"on_each_member's_sign": {"agree": 30, "disagree": 0, "too_close_to_tell": 1}, "on_each_pair's_order": {"agree": 431, "disagree": 9, "too_close_to_tell": 25}, "mean_difference": 0.0294, "mean_absolute_difference_as_percent_of_the_mean_size": 11.7, "mean_absolute_difference_in_changes_between_members_as_percent_of_their_mean_size": 11.2}, "RPBE against r²SCAN": {"on_each_member's_sign": {"agree": 28, "disagree": 0, "too_close_to_tell": 3}, "on_each_pair's_order": {"agree": 435, "disagree": 8, "too_close_to_tell": 22}, "mean_difference": 0.0155, "mean_absolute_difference_as_percent_of_the_mean_size": 11.2, "mean_absolute_difference_in_changes_between_members_as_percent_of_their_mean_size": 11.0}, "optB86b-vdW against r²SCAN": {"on_each_member's_sign": {"agree": 29, "disagree": 0, "too_close_to_tell": 2}, "on_each_pair's_order": {"agree": 429, "disagree": 13, "too_close_to_tell": 23}, "mean_difference": 0.0255, "mean_absolute_difference_as_percent_of_the_mean_size": 14.4, "mean_absolute_difference_in_changes_between_members_as_percent_of_their_mean_size": 13.7}}}, {"quantity": "the migration barrier of the guest and a vacancy as a pair, along the easiest direction, in eV", "methods_and_checks": ["Calculated in the DFT code at 0 K, at r²SCAN's structures, which began from a learned potential's search. The other methods are single points. In metals, solutes' activation energies by vacancies were on average 6% off the measured ones, and their differences 74%. That misses our mark for the differences."], "members": [{"member": "Li", "r²SCAN": 0.9, "PBEsol": 0.83, "RPBE": 0.8, "optB86b-vdW": 0.83}, {"member": "Be", "r²SCAN": 0.96, "PBEsol": 0.92, "RPBE": 0.87, "optB86b-vdW": 0.9}, {"member": "Na", "r²SCAN": 0.84, "PBEsol": 0.87, "RPBE": 0.77, "optB86b-vdW": 0.85}, {"member": "Al", "r²SCAN": 0.95, "PBEsol": 0.86, "RPBE": 0.83, "optB86b-vdW": 0.85}, {"member": "Si", "r²SCAN": 0.94, "PBEsol": 0.9, "RPBE": 0.85, "optB86b-vdW": 0.89}, {"member": "K", "note": "Its own record lists a doubt.", "r²SCAN": 1.49, "PBEsol": 1.46, "RPBE": 1.36, "optB86b-vdW": 1.41}, {"member": "Ca", "note": "Its own record lists a doubt.", "r²SCAN": 0.99, "PBEsol": 1.04, "RPBE": 0.92, "optB86b-vdW": 1.0}, {"member": "Sc", "r²SCAN": 0.82, "PBEsol": 0.86, "RPBE": 0.75, "optB86b-vdW": 0.83}, {"member": "Ti", "r²SCAN": 0.8, "PBEsol": 0.82, "RPBE": 0.73, "optB86b-vdW": 0.8}, {"member": "Fe", "r²SCAN": 1.31, "PBEsol": 1.64, "RPBE": 1.38, "optB86b-vdW": 1.56}, {"member": "Co", "r²SCAN": 1.6, "PBEsol": 1.57, "RPBE": 1.44, "optB86b-vdW": 1.51}, {"member": "Ni", "r²SCAN": 1.46, "PBEsol": 1.38, "RPBE": 1.28, "optB86b-vdW": 1.32}, {"member": "Cu", "r²SCAN": 1.17, "PBEsol": 1.04, "RPBE": 0.98, "optB86b-vdW": 0.98}, {"member": "Ga", "r²SCAN": 0.95, "PBEsol": 0.89, "RPBE": 0.86, "optB86b-vdW": 0.88}, {"member": "Y", "note": "Its own record lists a doubt.", "r²SCAN": 1.04, "PBEsol": 1.07, "RPBE": 0.94, "optB86b-vdW": 1.03}, {"member": "Mo", "r²SCAN": 1.32, "PBEsol": 1.34, "RPBE": 1.21, "optB86b-vdW": 1.3}, {"member": "Ru", "r²SCAN": 1.99, "PBEsol": 1.9, "RPBE": 1.77, "optB86b-vdW": 1.83}, {"member": "Rh", "r²SCAN": 1.82, "PBEsol": 1.73, "RPBE": 1.6, "optB86b-vdW": 1.66}, {"member": "Ag", "r²SCAN": 1.17, "PBEsol": 1.04, "RPBE": 0.97, "optB86b-vdW": 0.98}, {"member": "Cd", "r²SCAN": 0.98, "PBEsol": 0.93, "RPBE": 0.87, "optB86b-vdW": 0.9}, {"member": "Sb", "r²SCAN": 1.02, "PBEsol": 1.08, "RPBE": 0.96, "optB86b-vdW": 1.07}, {"member": "La", "r²SCAN": 1.6, "PBEsol": 1.52, "RPBE": 1.43, "optB86b-vdW": 1.48}, {"member": "Hf", "r²SCAN": 0.79, "PBEsol": 0.83, "RPBE": 0.73, "optB86b-vdW": 0.81}, {"member": "Ta (the host's own)", "r²SCAN": 0.79, "PBEsol": 0.8, "RPBE": 0.71, "optB86b-vdW": 0.79}, {"member": "W", "r²SCAN": 1.52, "PBEsol": 1.52, "RPBE": 1.39, "optB86b-vdW": 1.48}, {"member": "Os", "r²SCAN": 2.32, "PBEsol": 2.2, "RPBE": 2.07, "optB86b-vdW": 2.12}, {"member": "Ir", "r²SCAN": 2.2, "PBEsol": 2.07, "RPBE": 1.94, "optB86b-vdW": 1.99}, {"member": "Bi", "r²SCAN": 1.13, "PBEsol": 1.12, "RPBE": 1.03, "optB86b-vdW": 1.1}], "agreement": {"margin": 0.05, "PBEsol against r²SCAN": {"on_each_member's_sign": {"agree": 28, "disagree": 0}, "on_each_pair's_order": {"agree": 309, "disagree": 5, "too_close_to_tell": 64}, "mean_difference": -0.0229, "mean_absolute_difference_as_percent_of_the_mean_size": 5.4, "mean_absolute_difference_in_changes_between_members_as_percent_of_their_mean_size": 19.4}, "RPBE against r²SCAN": {"on_each_member's_sign": {"agree": 28, "disagree": 0}, "on_each_pair's_order": {"agree": 326, "disagree": 1, "too_close_to_tell": 51}, "mean_difference": -0.123, "mean_absolute_difference_as_percent_of_the_mean_size": 10.2, "mean_absolute_difference_in_changes_between_members_as_percent_of_their_mean_size": 16.4}, "optB86b-vdW against r²SCAN": {"on_each_member's_sign": {"agree": 28, "disagree": 0}, "on_each_pair's_order": {"agree": 310, "disagree": 6, "too_close_to_tell": 62}, "mean_difference": -0.0614, "mean_absolute_difference_as_percent_of_the_mean_size": 6.9, "mean_absolute_difference_in_changes_between_members_as_percent_of_their_mean_size": 22.1}}}, {"quantity": "the activation energy with equilibrium vacancies, in eV", "methods_and_checks": ["Calculated in the DFT code at 0 K, at r²SCAN's structures, which began from a learned potential's search. The other methods are single points. In metals, solutes' activation energies by vacancies were on average 6% off the measured ones, and their differences 74%. That misses our mark for the differences."], "members": [{"member": "Li", "r²SCAN": 3.79, "PBEsol": 3.85, "RPBE": 3.5, "optB86b-vdW": 3.76}, {"member": "Be", "r²SCAN": 3.62, "PBEsol": 3.71, "RPBE": 3.35, "optB86b-vdW": 3.61}, {"member": "Na", "r²SCAN": 3.48, "PBEsol": 3.54, "RPBE": 3.2, "optB86b-vdW": 3.45}, {"member": "Al", "r²SCAN": 3.72, "PBEsol": 3.76, "RPBE": 3.41, "optB86b-vdW": 3.66}, {"member": "Si", "r²SCAN": 3.52, "PBEsol": 3.61, "RPBE": 3.26, "optB86b-vdW": 3.53}, {"member": "K", "note": "Its own record lists a doubt.", "r²SCAN": 2.93, "PBEsol": 3.04, "RPBE": 2.71, "optB86b-vdW": 2.96}, {"member": "Ca", "note": "Its own record lists a doubt.", "r²SCAN": 3.09, "PBEsol": 3.19, "RPBE": 2.87, "optB86b-vdW": 3.12}, {"member": "Sc", "r²SCAN": 3.42, "PBEsol": 3.54, "RPBE": 3.16, "optB86b-vdW": 3.46}, {"member": "Ti", "r²SCAN": 3.78, "PBEsol": 3.93, "RPBE": 3.51, "optB86b-vdW": 3.84}, {"member": "Fe", "r²SCAN": 4.13, "PBEsol": 4.55, "RPBE": 3.97, "optB86b-vdW": 4.38}, {"member": "Co", "r²SCAN": 4.38, "PBEsol": 4.46, "RPBE": 4.02, "optB86b-vdW": 4.31}, {"member": "Ni", "r²SCAN": 4.21, "PBEsol": 4.26, "RPBE": 3.85, "optB86b-vdW": 4.12}, {"member": "Cu", "r²SCAN": 3.93, "PBEsol": 3.92, "RPBE": 3.56, "optB86b-vdW": 3.79}, {"member": "Ga", "r²SCAN": 3.67, "PBEsol": 3.72, "RPBE": 3.4, "optB86b-vdW": 3.64}, {"member": "Y", "note": "Its own record lists a doubt.", "r²SCAN": 3.08, "PBEsol": 3.24, "RPBE": 2.86, "optB86b-vdW": 3.15}, {"member": "Mo", "r²SCAN": 4.4, "PBEsol": 4.5, "RPBE": 4.06, "optB86b-vdW": 4.38}, {"member": "Ru", "r²SCAN": 4.88, "PBEsol": 4.9, "RPBE": 4.46, "optB86b-vdW": 4.75}, {"member": "Rh", "r²SCAN": 4.67, "PBEsol": 4.71, "RPBE": 4.26, "optB86b-vdW": 4.55}, {"member": "Ag", "r²SCAN": 4.04, "PBEsol": 4.0, "RPBE": 3.64, "optB86b-vdW": 3.87}, {"member": "Cd", "r²SCAN": 3.87, "PBEsol": 3.91, "RPBE": 3.55, "optB86b-vdW": 3.8}, {"member": "Sb", "r²SCAN": 3.72, "PBEsol": 3.78, "RPBE": 3.43, "optB86b-vdW": 3.7}, {"member": "La", "r²SCAN": 3.27, "PBEsol": 3.4, "RPBE": 3.0, "optB86b-vdW": 3.28}, {"member": "Hf", "r²SCAN": 3.53, "PBEsol": 3.69, "RPBE": 3.27, "optB86b-vdW": 3.6}, {"member": "Ta (the host's own)", "r²SCAN": 3.95, "PBEsol": 4.07, "RPBE": 3.66, "optB86b-vdW": 3.97}, {"member": "W", "r²SCAN": 4.59, "PBEsol": 4.69, "RPBE": 4.24, "optB86b-vdW": 4.57}, {"member": "Os", "r²SCAN": 5.2, "PBEsol": 5.2, "RPBE": 4.75, "optB86b-vdW": 5.04}, {"member": "Ir", "r²SCAN": 5.02, "PBEsol": 5.02, "RPBE": 4.57, "optB86b-vdW": 4.86}, {"member": "Bi", "r²SCAN": 3.73, "PBEsol": 3.7, "RPBE": 3.39, "optB86b-vdW": 3.61}], "agreement": {"margin": 0.05, "PBEsol against r²SCAN": {"on_each_member's_sign": {"agree": 28, "disagree": 0}, "on_each_pair's_order": {"agree": 349, "disagree": 3, "too_close_to_tell": 26}, "mean_difference": 0.0811, "mean_absolute_difference_as_percent_of_the_mean_size": 2.2, "mean_absolute_difference_in_changes_between_members_as_percent_of_their_mean_size": 12.8}, "RPBE against r²SCAN": {"on_each_member's_sign": {"agree": 28, "disagree": 0}, "on_each_pair's_order": {"agree": 353, "disagree": 1, "too_close_to_tell": 24}, "mean_difference": -0.311, "mean_absolute_difference_as_percent_of_the_mean_size": 7.9, "mean_absolute_difference_in_changes_between_members_as_percent_of_their_mean_size": 12.6}, "optB86b-vdW against r²SCAN": {"on_each_member's_sign": {"agree": 28, "disagree": 0}, "on_each_pair's_order": {"agree": 346, "disagree": 3, "too_close_to_tell": 29}, "mean_difference": -0.0307, "mean_absolute_difference_as_percent_of_the_mean_size": 1.9, "mean_absolute_difference_in_changes_between_members_as_percent_of_their_mean_size": 15.1}}}, {"quantity": "the binding energy of the lowest pair of the guest and a vacancy, positive where they attract, in eV", "methods_and_checks": ["Calculated in the DFT code at 0 K, at r²SCAN's structures, which began from a learned potential's search. The other methods are single points. In metals, solutes' activation energies by vacancies were on average 6% off the measured ones, and their differences 74%. That misses our mark for the differences."], "members": [{"member": "Li", "r²SCAN": 0.27, "PBEsol": 0.25, "RPBE": 0.25, "optB86b-vdW": 0.26}, {"member": "Be", "r²SCAN": 0.51, "PBEsol": 0.48, "RPBE": 0.47, "optB86b-vdW": 0.47}, {"member": "Na", "r²SCAN": 0.53, "PBEsol": 0.61, "RPBE": 0.52, "optB86b-vdW": 0.58}, {"member": "Al", "r²SCAN": 0.4, "PBEsol": 0.38, "RPBE": 0.37, "optB86b-vdW": 0.37}, {"member": "Si", "r²SCAN": 0.59, "PBEsol": 0.56, "RPBE": 0.55, "optB86b-vdW": 0.55}, {"member": "K", "note": "Its own record lists a doubt.", "r²SCAN": 1.73, "PBEsol": 1.7, "RPBE": 1.59, "optB86b-vdW": 1.64}, {"member": "Ca", "note": "Its own record lists a doubt.", "r²SCAN": 1.07, "PBEsol": 1.12, "RPBE": 0.99, "optB86b-vdW": 1.07}, {"member": "Sc", "r²SCAN": 0.57, "PBEsol": 0.59, "RPBE": 0.54, "optB86b-vdW": 0.56}, {"member": "Ti", "r²SCAN": 0.18, "PBEsol": 0.16, "RPBE": 0.17, "optB86b-vdW": 0.15}, {"member": "Fe", "r²SCAN": 0.35, "PBEsol": 0.37, "RPBE": 0.35, "optB86b-vdW": 0.37}, {"member": "Co", "r²SCAN": 0.39, "PBEsol": 0.39, "RPBE": 0.38, "optB86b-vdW": 0.39}, {"member": "Ni", "r²SCAN": 0.42, "PBEsol": 0.4, "RPBE": 0.38, "optB86b-vdW": 0.39}, {"member": "Cu", "r²SCAN": 0.41, "PBEsol": 0.39, "RPBE": 0.37, "optB86b-vdW": 0.38}, {"member": "Ga", "r²SCAN": 0.45, "PBEsol": 0.44, "RPBE": 0.41, "optB86b-vdW": 0.42}, {"member": "Y", "note": "Its own record lists a doubt.", "r²SCAN": 1.13, "PBEsol": 1.11, "RPBE": 1.03, "optB86b-vdW": 1.07}, {"member": "Mo", "r²SCAN": 0.09, "PBEsol": 0.11, "RPBE": 0.1, "optB86b-vdW": 0.11}, {"member": "Ru", "r²SCAN": 0.27, "PBEsol": 0.27, "RPBE": 0.26, "optB86b-vdW": 0.26}, {"member": "Rh", "r²SCAN": 0.31, "PBEsol": 0.3, "RPBE": 0.29, "optB86b-vdW": 0.29}, {"member": "Ag", "r²SCAN": 0.3, "PBEsol": 0.31, "RPBE": 0.28, "optB86b-vdW": 0.29}, {"member": "Cd", "r²SCAN": 0.28, "PBEsol": 0.3, "RPBE": 0.27, "optB86b-vdW": 0.29}, {"member": "Sb", "r²SCAN": 0.47, "PBEsol": 0.57, "RPBE": 0.48, "optB86b-vdW": 0.56}, {"member": "La", "r²SCAN": 1.5, "PBEsol": 1.4, "RPBE": 1.39, "optB86b-vdW": 1.39}, {"member": "Hf", "r²SCAN": 0.43, "PBEsol": 0.42, "RPBE": 0.4, "optB86b-vdW": 0.4}, {"member": "W", "r²SCAN": 0.1, "PBEsol": 0.1, "RPBE": 0.1, "optB86b-vdW": 0.1}, {"member": "Os", "r²SCAN": 0.29, "PBEsol": 0.28, "RPBE": 0.28, "optB86b-vdW": 0.28}, {"member": "Ir", "r²SCAN": 0.35, "PBEsol": 0.32, "RPBE": 0.32, "optB86b-vdW": 0.32}, {"member": "Bi", "r²SCAN": 0.56, "PBEsol": 0.69, "RPBE": 0.59, "optB86b-vdW": 0.68}], "agreement": {"margin": 0.05, "PBEsol against r²SCAN": {"on_each_member's_sign": {"agree": 27, "disagree": 0}, "on_each_pair's_order": {"agree": 287, "disagree": 0, "too_close_to_tell": 64}, "mean_difference": 0.00259, "mean_absolute_difference_as_percent_of_the_mean_size": 5.9, "mean_absolute_difference_in_changes_between_members_as_percent_of_their_mean_size": 12.2}, "RPBE against r²SCAN": {"on_each_member's_sign": {"agree": 27, "disagree": 0}, "on_each_pair's_order": {"agree": 291, "disagree": 0, "too_close_to_tell": 60}, "mean_difference": -0.0304, "mean_absolute_difference_as_percent_of_the_mean_size": 6.6, "mean_absolute_difference_in_changes_between_members_as_percent_of_their_mean_size": 10.4}, "optB86b-vdW against r²SCAN": {"on_each_member's_sign": {"agree": 27, "disagree": 0}, "on_each_pair's_order": {"agree": 286, "disagree": 0, "too_close_to_tell": 65}, "mean_difference": -0.0115, "mean_absolute_difference_as_percent_of_the_mean_size": 6.7, "mean_absolute_difference_in_changes_between_members_as_percent_of_their_mean_size": 12.8}}}]}